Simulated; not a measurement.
{"formula": "La2NiPd4As3", "space_group": "P-4m2", "property": "Bader charges", "method": {"name": "r²SCAN, with Bader's analysis of the density", "program": "our DFT code", "known_error": "In our tests on over 100 crystals, our DFT code's and VASP's mean charges of an element differed by 0.01 e in the median, and by about 0.3 e at most, in perchlorates, where our DFT code's match a calculation with all the electrons."}, "notes": ["Sites are numbered by element in the order of the structure's list, and are given only where an element's atoms differ by 0.05 e or more.", "A Bader charge is not an oxidation state: in a salt it's usually smaller, and in an alloy it also counts how the atoms share the space.", "Our own script averages the atoms' charges, and gives any maximum of the density on a bond between two like atoms of a non-metal or metalloid to those atoms.", "Electrons between the atoms, as in an electride, count as an atom's unless the density has a maximum there.", "The remaining notes are on the crystal's structure and ground state.", "r²SCAN can give a metal moments that are too large, or that the real one lacks, and can choose the wrong order."], "caution": "The crystal's structure or ground state is in some doubt; see the notes after the results.", "values": {"mean_charges_e": {"La": 1.63, "Ni": -0.01, "Pd": -0.48, "As": -0.45}, "charges_of_unlike_sites_e": {"Pd1": -0.36, "Pd2": -0.35, "Pd3": -0.59, "As1": -0.38, "As2": -0.49}, "mean_basin_volumes_Å3": {"La": 21.4, "Ni": 14.2, "Pd": 18.8, "As": 19.4}}, "structure": {"cell": {"a": 4.367, "c": 9.99}, "sites": [["La", "2g", 0, 0.5, 0.2484], ["Ni", "1a", 0, 0, 0], ["Pd", "1c", 0.5, 0.5, 0.5], ["Pd", "1d", 0, 0, 0.5], ["Pd", "2g", 0, 0.5, 0.8834], ["As", "1b", 0.5, 0.5, 0], ["As", "2g", 0, 0.5, 0.6362]], "relaxed_in": "r²SCAN", "starting_structure": "a calculated one from the Alexandria database"}, "ground_state": {"method": "r²SCAN", "program": "our DFT code", "energy_above_hull_meV_per_atom": 86, "magnetic_order": "antiferromagnetic", "kind_of_order_is_decided_in_this_method": false}, "notes_on_the_results": {"notes": ["The remaining notes are on the crystal's structure and ground state.", "The magnetic order is undecided, since the lowest states are too close to rank with confidence."]}, "run_times": {"this_property": ["Our DFT code, r²SCAN single point with Bader charges (20 atoms, 256 k-points, spin-polarised): 5.5 min on 16 vCPUs (Intel Xeon)."]}}